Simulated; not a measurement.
{"material": "amorphous SiO₂/largely crystalline HfO₂ with an oxide layer of 50% Eu and 50% Zr", "family": "dipole layers between amorphous silica and largely crystalline hafnia", "design": {"dopant": "Zr", "codopant": "Eu", "share": 50}, "added_cations_1e14_per_cm2": {"Eu": 3.63, "Zr": 3.63}, "method": "Learned potentials made this structure. NEP89 quenched the two films, and PET-MAD relaxed them, and then, with every mass set to 25 u, melted the middle of the stack at 5000 K, held it at 3200 K for 4.5 ps, cooled it to 1400 K in 9 ps and then to 100 K, and relaxed it. r²SCAN in VASP at 420 eV (PAW, Γ point, dipole correction) then relaxed it for up to 12 steps, towards 0.12 eV/Å. Atoms tagged 0 stayed where the potentials put them, and those tagged 2 moved as one body. A threshold shift is the vacuum step of a blank, which is the same stack with a layer of HfO₂, less this stack's. The learned potential is poor for open 4f shells, so it melted Y in place of Eu, and only the DFT relaxation tells the two apart. There Eu is trivalent, with its 4f electrons held in the core, so their levels are left out of the gap. Our DFT code has no PAW file of Eu, Gd or Yb with 4f in the core, so VASP calculated these cells. The undoped ones are our DFT code's.", "check_against_measurements": "This method missed its check: for six elements, differences between mean shifts were 0.32 V off, where 0.25 was allowed and predicting no change gives 0.44. That supports a large change's direction, and not its size. The other quantities are unchecked. No measured shift was compared for Eu. No measured shift was compared for Zr.", "limits": "There is no silicon channel, gate metal or fixed charge, and the layer was put at the interface by hand. The potentials have no explicit long-range electrostatics. PET-MAD's energies favour large dipoles more than r²SCAN's do, so it probably exaggerates differences between layers. The slab's free faces can set its gap. The melt's height is fixed by an assumed volume for each oxide, which the added thickness mostly repeats.", "note": "This is one small glass. Its step scatters from glass to glass by 0.6 to 1.2 V, depending on the layer, so only the mean of many is a prediction. A state's shares are of its weight inside VASP's PAW spheres, and another division would give other shares.", "zero_of_the_shifts": "The blank only adds HfO₂ to HfO₂, which should shift nothing, yet its vacuum step lies 0.26 ± 0.05 V from that of the stack with no layer, for an unknown cause. So the zero of these shifts is unsure by about that much, and those from the blank were mostly more negative than the measured ones.", "threshold_shift_of_all_cells_V": {"mean": -0.274, "standard_error": 0.07, "cells": 127, "mean_from_the_stack_with_no_layer": -0.013}, "r2SCAN": {"vacuum_step_hafnia_less_silica_eV": -1.74, "slab_gap_eV": 3.813, "highest_filled_state_shares": {"O": 0.97, "Si": 0.03, "Hf": 0.0, "Eu": 0.0, "Zr": 0.0}, "lowest_empty_state_shares": {"O": 0.15, "Si": 0.0, "Hf": 0.84, "Eu": 0.0, "Zr": 0.01}, "threshold_shift_V": 0.973, "largest_force_left_eV_per_angstrom": 0.579, "dopants": {"Eu": {"effective_coordination_number": 6.12, "oxygen_bond_angstrom": 2.328, "share_of_its_oxygens_on_Si": 0.46, "share_of_its_oxygens_on_Hf": 0.58}, "Zr": {"effective_coordination_number": 5.22, "oxygen_bond_angstrom": 2.067, "share_of_its_oxygens_on_Si": 0.65, "share_of_its_oxygens_on_Hf": 0.2}}, "Si_O_Si_bridges": 38, "oxygens_on_one_Si": 19, "O_O_bonds": 0}, "structure_from_the_learned_potentials": {"cell_angstrom": [10.5, 10.5, 29.0], "elements": "O Si Si O O Si Si O O Si O O O O O O Si Si O O O O O Si O O O O O Si O O Si Si Si O O O O O Si O Si O O Si O Si O O O O O O Si Si Si O Si O Si O O O O O Si Si Si O O O O O Hf O O O O O Hf O Hf O Hf O O O O Hf O O O O O Hf O Hf Hf O Hf O O Hf Hf O O O O Hf O O Hf O O Hf Hf O Hf Hf O Hf Hf O O O Hf O O O O Hf O Hf O O Hf Hf O O O O O O O O O O Eu O O Zr O Zr O Eu O O Eu O O Zr Eu Zr O O", "tags": "1000100101101101111100110000111110100111001011001001100111001011001001112222122121212212112222211222212112121122122112121111112121122112221111111111111111111111111111", "positions_angstrom": [[3.813, 1.483, 9.108], [0.858, 0.258, 6.464], [0.683, 7.931, 6.116], [0.767, 7.976, 7.746], [9.539, 3.677, 13.27], [5.648, 7.048, 6.37], [1.409, 3.101, 6.529], [8.312, 10.426, 15.105], [6.904, 7.275, 5.318], [3.051, 2.773, 8.907], [7.406, 8.172, 16.203], [8.52, 2.298, 7.991], [7.385, 1.698, 12.873], [6.137, 10.124, 11.881], [2.857, 6.079, 7.835], [0.686, 1.613, 12.327], [8.498, 9.375, 16.276], [9.188, 3.973, 14.884], [9.036, 7.827, 11.016], [1.941, 8.676, 9.95], [10.346, 3.455, 6.27], [1.143, 9.414, 5.582], [0.271, 1.39, 16.639], [9.712, 9.269, 11.121], [4.306, 6.373, 5.714], [8.108, 4.556, 6.77], [7.948, 8.412, 7.403], [8.141, 2.042, 5.518], [8.73, 10.434, 11.727], [7.868, 2.722, 9.443], [8.547, 5.42, 11.672], [3.62, 4.198, 9.393], [5.448, 7.938, 10.299], [8.178, 8.204, 5.782], [7.252, 0.709, 11.601], [1.36, 10.481, 7.986], [1.685, 6.778, 5.588], [3.002, 4.312, 12.624], [6.233, 9.079, 9.392], [2.932, 10.45, 12.556], [8.206, 0.493, 6.072], [6.148, 6.028, 7.518], [9.552, 4.165, 11.703], [6.993, 0.261, 7.166], [0.601, 4.519, 11.379], [1.814, 0.957, 13.209], [1.627, 2.932, 8.116], [8.802, 3.104, 6.595], [10.046, 9.661, 9.592], [5.395, 8.51, 7.1], [6.852, 3.969, 9.021], [9.018, 3.164, 10.536], [4.669, 6.805, 9.434], [9.749, 0.4, 6.586], [2.838, 5.842, 6.242], [3.463, 3.56, 13.999], [8.091, 6.594, 10.667], [5.239, 5.924, 16.121], [6.639, 9.308, 7.835], [1.596, 1.596, 5.896], [1.889, 5.295, 11.959], [2.412, 4.269, 5.956], [4.33, 8.429, 11.354], [7.131, 1.474, 10.166], [9.667, 7.594, 5.592], [8.064, 9.692, 5.077], [3.425, 5.824, 9.313], [0.899, 9.18, 8.837], [7.376, 5.182, 8.087], [8.259, 6.102, 9.112], [2.522, 6.117, 10.657], [1.583, 6.561, 12.893], [4.551, 6.671, 22.112], [4.221, 8.42, 23.923], [3.072, 10.171, 23.497], [7.03, 4.921, 23.876], [6.767, 4.419, 17.983], [9.474, 8.424, 23.92], [7.073, 10.174, 21.917], [8.43, 8.452, 19.902], [0.409, 1.421, 22.39], [8.548, 4.915, 20.104], [5.666, 4.92, 22.398], [0.725, 9.992, 18.387], [3.076, 3.171, 23.494], [1.778, 4.926, 23.873], [0.811, 6.764, 18.237], [7.078, 6.665, 21.915], [1.019, 0.137, 14.369], [7.094, 10.15, 19.717], [4.549, 3.171, 22.104], [4.547, 10.174, 22.112], [9.8, 6.675, 22.107], [1.776, 1.421, 23.863], [9.473, 4.926, 23.923], [1.982, 10.191, 19.932], [5.879, 8.472, 20.3], [8.329, 6.671, 23.5], [5.664, 1.423, 22.402], [9.471, 1.417, 23.918], [8.327, 3.172, 23.505], [3.207, 1.227, 19.694], [1.823, 3.175, 21.91], [2.38, 3.222, 19.852], [1.668, 2.786, 16.301], [7.079, 3.172, 21.919], [0.666, 1.455, 20.16], [9.799, 3.175, 22.115], [1.355, 3.438, 18.142], [9.86, 1.237, 18.519], [9.793, 10.171, 22.102], [7.032, 8.421, 23.869], [4.871, 5.036, 18.558], [1.823, 10.168, 21.91], [1.828, 6.671, 21.91], [7.444, 3.243, 19.67], [7.43, 6.624, 19.875], [4.218, 1.426, 23.922], [4.584, 8.31, 18.37], [3.075, 6.67, 23.498], [3.359, 4.972, 20.122], [4.653, 1.395, 18.037], [2.096, 6.601, 19.79], [3.374, 8.67, 16.765], [0.836, 4.909, 20.241], [8.677, 6.619, 18.096], [0.414, 4.925, 22.396], [8.493, 10.092, 17.866], [1.78, 8.423, 23.867], [6.053, 6.887, 18.378], [3.165, 8.538, 19.748], [8.327, 10.17, 23.499], [7.029, 1.425, 23.878], [9.965, 8.261, 18.544], [0.668, 8.336, 20.299], [4.22, 4.917, 23.917], [0.413, 8.425, 22.392], [5.661, 8.422, 22.398], [10.022, 8.724, 16.448], [5.942, 1.578, 19.916], [8.41, 1.206, 19.951], [5.99, 1.997, 16.776], [5.593, 10.052, 18.238], [0.076, 4.018, 15.731], [2.883, 4.356, 15.317], [8.311, 5.272, 15.232], [0.453, 9.139, 12.128], [8.983, 2.988, 18.296], [3.362, 6.692, 15.591], [3.611, 8.068, 13.879], [5.968, 4.927, 20.291], [4.697, 9.635, 13.185], [2.97, 1.222, 16.837], [2.246, 8.254, 11.881], [5.335, 0.263, 14.609], [10.069, 4.862, 18.402], [3.976, 3.285, 18.368], [5.02, 3.221, 14.082], [1.582, 9.977, 16.307], [8.363, 2.611, 15.161], [6.595, 7.065, 11.05], [6.386, 1.923, 14.844], [9.465, 1.136, 13.676], [7.15, 6.196, 16.565], [3.471, 6.467, 18.124], [2.56, 2.166, 14.133]]}, "structure_after_r2SCAN": {"cell_angstrom": [10.5, 10.5, 29.0], "elements": "O Si Si O O Si Si O O Si O O O O O O Si Si O O O O O Si O O O O O Si O O Si Si Si O O O O O Si O Si O O Si O Si O O O O O O Si Si Si O Si O Si O O O O O Si Si Si O O O O O Hf O O O O O Hf O Hf O Hf O O O O Hf O O O O O Hf O Hf Hf O Hf O O Hf Hf O O O O Hf O O Hf O O Hf Hf O Hf Hf O Hf Hf O O O Hf O O O O Hf O Hf O O Hf Hf O O O O O O O O O O Eu O O Zr O Zr O Eu O O Eu O O Zr Eu Zr O O", "tags": "1000100101101101111100110000111110100111001011001001100111001011001001112222122121212212112222211222212112121122122112121111112121122112221111111111111111111111111111", "positions_angstrom": [[3.495, 1.541, 9.686], [0.858, 0.258, 6.464], [0.683, 7.931, 6.116], [0.767, 7.976, 7.746], [9.572, 3.825, 13.227], [5.648, 7.048, 6.37], [1.409, 3.101, 6.529], [7.946, 10.756, 14.976], [6.904, 7.275, 5.318], [2.878, 2.804, 9.151], [7.079, 8.43, 15.929], [8.52, 2.298, 7.991], [7.343, 1.85, 12.785], [6.164, 10.178, 11.865], [2.857, 6.079, 7.835], [0.624, 1.827, 12.096], [8.185, 9.608, 16.049], [9.105, 4.233, 14.783], [8.83, 7.957, 10.962], [1.991, 8.711, 9.904], [10.346, 3.455, 6.27], [1.143, 9.414, 5.582], [0.059, 1.575, 16.116], [9.655, 9.305, 11.105], [4.306, 6.373, 5.714], [8.108, 4.556, 6.77], [7.948, 8.412, 7.403], [8.141, 2.042, 5.518], [8.758, 10.516, 11.75], [7.874, 2.734, 9.429], [8.572, 5.502, 11.645], [3.531, 4.244, 9.463], [5.426, 7.945, 10.29], [8.178, 8.204, 5.782], [7.275, 0.771, 11.587], [1.36, 10.481, 7.986], [1.685, 6.778, 5.588], [3.016, 4.281, 12.457], [6.232, 9.075, 9.392], [2.88, 10.625, 12.246], [8.206, 0.493, 6.072], [6.148, 6.028, 7.518], [9.567, 4.24, 11.637], [6.993, 0.261, 7.166], [0.596, 4.638, 11.287], [1.745, 1.081, 12.911], [1.627, 2.932, 8.116], [8.802, 3.104, 6.595], [10.054, 9.682, 9.59], [5.395, 8.51, 7.1], [6.852, 3.969, 9.021], [9.012, 3.221, 10.508], [4.632, 6.851, 9.4], [9.749, 0.4, 6.586], [2.838, 5.842, 6.242], [3.417, 3.557, 13.861], [8.036, 6.631, 10.637], [5.01, 6.139, 15.729], [6.639, 9.308, 7.835], [1.596, 1.596, 5.896], [1.902, 5.322, 11.924], [2.412, 4.269, 5.956], [4.343, 8.442, 11.369], [7.158, 1.469, 10.122], [9.667, 7.594, 5.592], [8.064, 9.692, 5.077], [3.394, 5.868, 9.318], [0.899, 9.18, 8.837], [7.376, 5.182, 8.087], [8.259, 6.112, 9.098], [2.495, 6.224, 10.663], [1.713, 6.503, 13.003], [4.335, 6.906, 21.774], [4.005, 8.655, 23.585], [2.856, 10.406, 23.159], [6.814, 5.156, 23.539], [6.51, 4.678, 17.653], [9.258, 8.659, 23.582], [6.856, 10.409, 21.579], [8.209, 8.694, 19.634], [0.193, 1.656, 22.053], [8.294, 5.143, 19.75], [5.449, 5.155, 22.06], [0.451, 10.278, 18.076], [2.859, 3.405, 23.157], [1.562, 5.161, 23.535], [0.608, 7.084, 17.893], [6.862, 6.9, 21.577], [0.94, 0.173, 14.0], [6.905, 10.371, 19.421], [4.332, 3.406, 21.766], [4.331, 10.408, 21.774], [9.584, 6.909, 21.769], [1.56, 1.656, 23.525], [9.257, 5.161, 23.586], [1.743, 10.447, 19.603], [5.68, 8.665, 19.98], [8.113, 6.906, 23.162], [5.448, 1.658, 22.064], [9.255, 1.652, 23.581], [8.111, 3.407, 23.167], [2.971, 1.506, 19.487], [1.607, 3.41, 21.573], [2.128, 3.463, 19.567], [1.556, 2.895, 16.117], [6.863, 3.406, 21.581], [0.404, 1.627, 19.907], [9.583, 3.41, 21.777], [0.929, 3.299, 17.961], [9.687, 1.561, 18.194], [9.577, 10.406, 21.764], [6.816, 8.656, 23.531], [4.615, 5.239, 18.259], [1.607, 10.403, 21.572], [1.612, 6.905, 21.572], [7.214, 3.484, 19.323], [7.187, 6.865, 19.549], [4.002, 1.66, 23.585], [4.373, 8.528, 18.033], [2.859, 6.905, 23.16], [3.125, 5.198, 19.809], [4.447, 1.629, 17.877], [1.873, 6.857, 19.456], [3.229, 8.817, 16.452], [0.631, 5.154, 19.866], [8.418, 6.923, 17.812], [0.198, 5.16, 22.058], [8.242, 10.305, 17.617], [1.564, 8.658, 23.529], [5.794, 7.083, 18.06], [2.922, 8.802, 19.369], [8.111, 10.405, 23.161], [6.813, 1.66, 23.54], [9.713, 8.532, 18.253], [0.446, 8.594, 19.973], [4.004, 5.152, 23.58], [0.197, 8.66, 22.054], [5.445, 8.657, 22.061], [9.714, 8.972, 16.14], [5.7, 1.82, 19.69], [8.203, 1.455, 19.578], [5.862, 2.193, 16.702], [5.342, 10.286, 18.02], [-0.019, 4.3, 15.665], [2.749, 4.361, 15.135], [8.268, 5.569, 15.073], [0.392, 8.994, 12.073], [8.686, 3.221, 17.932], [3.031, 6.801, 15.264], [3.323, 8.416, 13.741], [5.729, 5.149, 19.964], [4.581, 9.865, 13.039], [2.748, 1.317, 16.708], [2.228, 8.284, 11.835], [5.133, 0.447, 14.521], [9.832, 5.113, 17.98], [3.622, 3.528, 17.978], [4.974, 3.287, 13.99], [1.417, 10.046, 15.985], [8.228, 2.919, 15.084], [6.516, 6.99, 11.02], [6.348, 2.009, 14.78], [9.461, 1.395, 13.692], [6.882, 6.428, 16.251], [3.239, 6.668, 17.836], [2.484, 2.189, 13.971]]}, "run_times": ["melt and quench of 2 cells with the learned potential PET-MAD, 64 runs (166 atoms): 3,130 to 5,239 s each on 4 vCPUs (AMD EPYC, Intel Xeon).", "r²SCAN relaxation in VASP, 128 runs (166 atoms): 823 to 12,157 s each on 16 vCPUs (AMD EPYC, Intel Xeon).", "HSE06 single point in VASP, 4 runs (166 atoms): 1,653 to 2,322 s each on 16 vCPUs (AMD EPYC, Intel Xeon)."]}